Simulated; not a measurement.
{"formula": "Mg2CoRuGe2", "space_group": "Ibam", "property": "Mössbauer parameters", "of": {"nucleus": "99Ru"}, "method": {"name": "r²SCAN", "program": "dft", "known_error": "In our tests its isomer shifts missed 11 measured ones by 0.06 mm/s on average, of a range of 1.9."}, "notes": ["The parameters are for atoms at rest. Velocities are for the γ ray of 89.4 keV. The coupling is eQVzz, for the excited level's tabulated quadrupole moment Q of +231 mb (Stone, IAEA, INDC(NDS)-0833, 2021).", "The hyperfine field rests on the calculated magnetic order, leaves out its orbital and dipolar parts, which can be as large, and isn't given as a value. In our tests on two oxides, with parallel spins, it was 0.9 and 2.9 times the measured one.", "The isomer shift is against Ru metal, from the density at the nucleus by a straight line that is fitted to the measured shifts of 11 sites. Four of those are complex ions, which we calculated in salts of our own choice. We haven't compared this nucleus's calculated couplings with measured ones.", "The gradients are those of the magnetic state, whose order, uneven filling of the orbitals or slight distortion can give a site a gradient or an asymmetry that the structure's symmetry forbids.", "The remaining notes are on the crystal's structure and ground state.", "r²SCAN puts the magnetic metals Cr, Fe and Co too low in energy beside many of their compounds, so one that has been made can seem unstable, most of all where that element is among its competing phases.", "r²SCAN can give a metal moments that are too large, or that the real one lacks, and can choose the wrong order."], "structure": {"cell": {"a": 5.678, "b": 11.891, "c": 5.821}, "sites": [["Mg", "8j", 0.2489, 0.1569, 0], ["Co", "4a", 0, 0, 0.25], ["Ru", "4b", 0.5, 0, 0.25], ["Ge", "8j", 0.2403, 0.8892, 0]], "relaxed_in": "r²SCAN", "starting_structure": "a calculated one from the Alexandria database"}, "values": {"sites": {"Ru": {"isomer_shift_mm_per_s": -0.41, "quadrupole_coupling_mm_per_s": 0.58, "Vzz_1e21_V_per_m2": 7.52, "asymmetry": 0.78, "Vzz_axis": "along b", "contact_hyperfine_field_T": null}}}, "ground_state": {"method": "r²SCAN", "program": "dft", "energy_above_hull_meV_per_atom": 2, "magnetic_order": "antiferromagnetic"}, "notes_on_the_results": {"notes": ["At Ru the calculation gives a contact hyperfine field of zero.", "By Löwdin's projections, Ru's d orbitals hold 7.74 electrons, and dxy + dx²−y² − (dxz + dyz)/2 − dz² is −0.20, with z along the axis of Vzz. These counts move charge from anions to cations, so they compare only between sites with like neighbours, and to about 0.03 electron. A positive imbalance makes Vzz more positive, but uneven p orbitals, which aren't counted, often outweigh it."]}, "run_times": {"this_property": ["r²SCAN single point with electric field gradients, 2 runs (24 atoms, spin-polarised): 66 s (240 k-points) and 3.8 min (480 k-points) on 16 vCPUs (AMD EPYC).", "r²SCAN single point (24 atoms, 288 k-points, spin-polarised): 3.2 min on 16 vCPUs (AMD EPYC).", "Together these used 2.2 vCPU-hours."]}}